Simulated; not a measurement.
{"formula": "Zr2Fe3Ni4", "space_group": "C2/m", "property": "magnetocrystalline anisotropy and orbital moments", "method": {"name": "r²SCAN with spin–orbit coupling, in the projected form, by second variation, summed by tetrahedra, without the spins' canting", "program": "dft", "known_error": "On 20 ferromagnetic metals in our tests, given their measured structures and orders, it had the measured easy direction for 16 and the anisotropy constant within a factor of two for 10, but another order can reverse its sign. r²SCAN has no unique form for spins that can tilt. On 60 random magnets with small cells, in the DFT code but with smearing, older PAW data and coarser k-meshes, the spin–orbit part in its multicollinear form, which we trust less, differed from the projected form's by a median of 21%, and had the other sign for 6."}, "notes": ["The anisotropy field is 2K/M, the magnetic hardness is √(K/μ₀M²), and the bound on the energy product is for a coercivity as large as that field.", "The anisotropy is for 0 K, and includes the dipolar energy. We haven't tested the orbital moments against measurements.", "An element's sites are numbered as they come in the structure.", "The remaining notes are on the crystal's structure and ground state.", "r²SCAN puts the magnetic metals Cr, Fe and Co too low in energy beside many of their compounds, so one that has been made can seem unstable, most of all where that element is among its competing phases.", "r²SCAN can give a metal moments that are too large, or that the real one lacks, and can choose the wrong order."], "caution": "The crystal's structure or ground state is in some doubt; see the notes after the results.", "values": {"anisotropy_constant_MJ_per_m3": 0.23, "anisotropy_energy_meV_per_magnetic_atom": 0.057, "easy_axis": "[104]", "hard_axis": "[1 0 0.10]", "direction_is_clear_of_the_k_point_error": true, "anisotropy_field_T": 0.76, "magnetic_hardness_parameter": 0.71, "bound_on_the_energy_product_kJ_per_m3": 114, "spin_magnetisation_T": 0.76, "orbital_moments_μB": {"spins along [104]": {"Zr": -0.01, "Fe1": 0.07, "Fe2": 0.059, "Ni": 0.029}, "spins along b": {"Zr": -0.016, "Fe1": 0.051, "Fe2": 0.048, "Ni": 0.041}}}, "structure": {"cell": {"a": 4.716, "b": 8.327, "c": 6.417, "beta": 108.35}, "sites": [["Zr", "4i", 0.3751, 0, 0.7181], ["Fe", "2a", 0, 0, 0], ["Fe", "4e", 0.25, 0.25, 0], ["Ni", "8j", 0.1425, 0.1649, 0.3404]], "relaxed_in": "r²SCAN", "starting_structure": "a calculated one, made by putting other elements into a structure from the Materials Project or the Crystallography Open Database and relaxing it with the learned potential PET-OMat"}, "ground_state": {"method": "r²SCAN", "program": "dft", "energy_above_hull_meV_per_atom": 57, "magnetic_order": "ferromagnetic", "kind_of_order_is_decided_in_this_method": false}, "notes_on_the_results": {"notes": ["Spin–orbit coupling is added to the collinear state by second variation. In r²SCAN the spin moments within atomic spheres are Zr −0.28, Fe1 2.48, Fe2 2.58, Ni 0.43 μB. The magnetic atoms are taken to be those of Fe1 and Fe2.", "The easiest direction is [104]. Spins along b cost 0.057 meV per magnetic atom more, and along [1 0 0.10], the hardest, 0.100. The barrier between the first two is K = 0.228 MJ/m³, to within about 0.031 from the k-points and how they are summed.", "In meV per magnetic atom, the energy along b less that along [104] is made of +0.104 from spin–orbit coupling in second variation with smearing, +0.016 from removing the smearing and −0.063 from the dipolar fields between the atoms (without a sample's shape). Half the change in each element's spin–orbit energy is Zr +0.046, Fe +0.143, Ni −0.088. That splits what two elements cause together equally between them, and would add up to the first part if second order were exact.", "Orbital moments are means over a site's atoms, projected on orthogonalised (Löwdin) atomic orbitals, in second variation, and positive where parallel to the atom's spin.", "The dipolar part is summed over the spin density of the run without spin–orbit coupling. It leaves out each atom's field on itself, taking an atom to be all the points that lie nearest to it. With touching spheres as the atoms, it would be −0.061 meV per magnetic atom, in place of −0.063.", "In its projected form, r²SCAN sees the spin density only along the direction that is being tested, so a tilt of the spins away from that direction has no exchange field. Symmetry lets the spins cant when they lie along some of these directions. The projected form leaves out the energy of that canting, which can exceed the whole anisotropy, and reverse its sign.", "The finest k-mesh has 2,592 points. The directions' energies are summed on it by tetrahedra, which have no smearing but converge more slowly with the k-mesh. The density, the spin and orbital moments and the elements' shares have a Gaussian smearing of 0.1 eV. The PAW data and the cutoff, of 561 eV, are the defaults of the DFT code.", "The remaining notes are on the crystal's structure and ground state.", "The magnetic order is undecided, since the lowest states are too close to rank with confidence."]}, "run_times": {"this_property": ["r²SCAN single point (9 atoms, 324 k-points, spin-polarised): 58 s on 8 vCPUs (Intel Xeon).", "NumPy and SciPy, dipolar sum over the spin density: 9 s on 8 vCPUs (Intel Xeon).", "r²SCAN single point with force-theorem magnetic anisotropy, continued from the converged state (9 atoms, 324 k-points, 2,592-point k-mesh for the non-self-consistent bands, spin-polarised): 12 min on 8 vCPUs (Intel Xeon).", "Together these used 1.8 vCPU-hours."]}}